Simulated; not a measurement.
{"formula": "Sr3P6O6N8", "space_group": "P-3", "property": "core-level shift in X-ray photoemission", "of": {"line": "O 1s", "reference": "IrO₂, in space group 136"}, "method": {"name": "r²SCAN without spin–orbit coupling, with a core electron taken out of one atom in a supercell of 69 atoms, and the valence electrons relaxed (ΔSCF). Our own script subtracts the reference crystal's result", "program": "VASP 6.6.1, with our DFT code and pydefect 0.10.1 for a charged supercell's images", "known_error": "In our tests on 16 lines of oxides with a gap, 11 shifts were 0.4 to 1.5 eV above the measured ones, by 1.1 on average, and the others, which were Ti's and those of the narrow-gap Bi₂O₂Se, were up to 0.8 below them."}, "notes": ["The hole leaves the supercell charged. The screening part includes a correction of +0.62 eV for its periodic images, with the electrons' permittivity of 3.3 to 3.6 that our DFT code gives in r²SCAN.", "Counted from the valence band's top, as the known error's measurements of such crystals are too, a shift tells as much of that top as of the atom's charge. Counted from the Fermi level, as most spectra are, the line would lie higher by up to that top's real distance from the conduction band. The top is r²SCAN's, whose error differs between kinds of state, so a small shift between two crystals with unlike tops may be the functional's.", "A positive shift is a higher binding energy than the reference's. The initial-state part is from the level's depth in the ground state, and the screening part is positive where the hole is screened less well than in the reference. Satellites, vibrations and surfaces are left out.", "The level's depth is from the crystal's own cell, and the screening part from two runs of the supercell with the same settings, with the hole and without. There the hole's atom is a species of its own, and the others may have softer PAW files.", "The reference was calculated at its measured structure.", "The remaining notes are on the crystal's structure and ground state.", "The gap in r²SCAN is typically 20 to 30% too narrow, by our tests."], "structure": {"cell": {"a": 7.312, "c": 6.031}, "sites": [["Sr", "1a", 0, 0, 0], ["Sr", "2d", "1/3", "2/3", 0.1158], ["P", "6g", 0.176, 0.3982, 0.6104], ["O", "6g", 0.0739, 0.3641, 0.8387], ["N", "2d", "1/3", "2/3", 0.58], ["N", "6g", 0.0275, 0.3302, 0.3942]], "relaxed_in": "r²SCAN", "starting_structure": "a measured one from the Crystallography Open Database"}, "values": {"binding_energy_from_the_valence_band_top_eV": 530.02, "binding_energy_shift_eV": 0.02, "initial_state_part_eV": -2.44, "screening_part_eV": 2.46, "counted_from": "the valence band's top", "reference_counted_from": "the Fermi level"}, "ground_state": {"method": "r²SCAN", "program": "our DFT code", "energy_above_hull_meV_per_atom": 0, "magnetic_order": "none"}, "run_times": {"this_property": ["Our DFT code, r²SCAN DFPT permittivity and Born charges with their ground state (23 atoms, 4×4×4 k-mesh, 4×4×4 k-mesh for the density and further k-points of its own for the field's response): 11 s on 16 vCPUs (AMD EPYC).", "pydefect, image-charge correction: 2 s on 4 vCPUs (Intel Xeon).", "Its runs, timed or not, include those on its reference."]}}